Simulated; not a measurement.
{"step": "SiI* + H* → HI* + Si*", "face": "NbSi₂(10-12)", "about": "Part of a network of reactions for the thermal atomic layer deposition of NbSi2 on itself. The slab was cut from the crystal at rev-vdW-DF2's lattice (a = 4.810, c = 6.607 Å), and is 7.6 Å thick, with its lowest 52% of atoms held and Si outermost. In rev-vdW-DF2 it had the lowest surface energy, by only 1 to 3%, of 24 endings of 6 low-index faces that aren't polar, each in its smallest cell, at chemical potentials midway between those of the film's equilibria with its two neighbouring solids. In rev-vdW-DF2's tests of this slab with Cl, CO and an adatom, a finer k-mesh than the energies' moved an energy of adsorption by up to 0.006 eV (0.5%), a wider cell (where the site was the same) by 0.01 eV (1.0%), and more held layers by 0.03 eV (2.5%), where the percentages are of those energies' mean size.", "method": "Plane-wave PAW DFT in our DFT code. rev-vdW-DF2 made the structures and vibrations, from starts that learned potentials proposed, and r²SCAN+rVV10, optB88-vdW and RPBE are single points on those structures. optB88-vdW is close kin to rev-vdW-DF2, so their agreement shows little, and RPBE has no dispersion, so it binds large fragments too weakly. A star marks what is adsorbed. Each fragment is alone in its cell on a clean face, where a film that grows is crowded and rough. Energies are electronic, with no zero-point energy unless they say so. The slab is Nb27Si60, with its lowest 45 atoms held, in a cell of 1.53 nm² by 25 Å, with a dipole correction. Its k-mesh is 2×2 shifted for structures and 3×3 shifted for energies, which are extrapolated from a Gaussian smearing of 0.2 eV. Each energy had a search for lower electronic states. rev-vdW-DF2's also tested for a magnet, and the other methods have spin only where it found one. Wavenumbers are with the slab held still, so by the reduced mass the stretch of a bond to one of its atoms is too low, by up to about half where that atom is much the lighter. Reactants and products are each at their lowest found, and apart, from runs that aren't among those timed here. Atoms count as bonded within 1.22 times the sum of their covalent radii plus 0.1 Å, and hollows of different stacking aren't told apart.", "search": "The learned potential PET-MAD began 18 scans and 40 guesses with the bonds half made, and refined the lowest, which it also tried at 24 other places. Another learned potential climbed from 32 copies of the lowest tops. DFT tried 3 of the lowest paths, and a lower one may exist. Moves between sites and conformers are taken to be faster than the step. One calculator jumped between all these structures, which is the likely cause of any warning on its trajectory's energy.", "known_errors": ["Against 15 barriers of small molecules on Ru, Rh, Ir and NiAl, derived from measurements (three are those of functionals that match molecular beams, one of them RPBE), the mean absolute error was 0.41 eV (46% of the mean size) in rev-vdW-DF2, 0.50 (55%) in r²SCAN+rVV10, 0.35 (39%) in optB88-vdW and 0.16 (18%) in RPBE. On average rev-vdW-DF2 put the 7 from the gas 0.56 eV (77%) too low, the 5 splittings on the surface 0.29 eV (31%) too low and the 3 recombinations 0.28 eV (22%) too high. In rev-vdW-DF2, 29 differences between them of over 0.2 eV (0.87 on average) were 58% off, and 86% had the right sign. So rev-vdW-DF2 missed our pass mark (0.2 eV and 25%, with differences under 50% off and 85% right in sign). RPBE met it. Trends between faces are barely tested. No measured case had a halogen, a precursor or a large ligand, or was on Mo or a silicide.", "A random 162 steps were searched again on PET-MAD alone, about three times as hard and from another seed. In rev-vdW-DF2 its top was over 0.1 eV lower (about 14% of a typical barrier) in 24, and that much higher in 11. Only 10 of the lower ones were converged saddles that lead to the products, and those were at most 0.5 eV lower.", "As a test of the program alone, VASP made r²SCAN+rVV10 single points on the same structures for 1099 steps of smaller fragments without spin. Its barriers differed from our DFT code's by a mean 0.004 eV (0.6% of their mean size), and by at most 0.03."], "outcome": "The top is a saddle that was converged on DFT's forces, with a negative curvature along its mode. DFT relaxations from its two sides gave the structures before and after it. Those could stop at 0.05 eV/Å, so either may be a shelf and no true minimum. The saddle's mode hardly changes the reacting Si–I or I–H distance, so it's mainly another motion, such as a turn, a slide or an approach to the slab.", "top_above_the_reactants_eV": {"rev-vdW-DF2": 1.98, "r²SCAN+rVV10": 2.23, "optB88-vdW": 1.96, "RPBE": 1.98, "range": "0.27 eV, 13% of their mean size (0.27 eV without RPBE)"}, "reaction_energy_eV": {"rev-vdW-DF2": 1.52, "r²SCAN+rVV10": 1.68, "optB88-vdW": 1.45, "RPBE": 1.48, "range": "0.23 eV, 15% of their mean size (0.23 eV without RPBE)", "signs": "agree"}, "rates": {"about": "By transition-state theory, at kT/h over the highest in free energy of the top and the two sides, with no tunnelling, diffusion or count of equivalent paths. Where two fragments meet, a constant is per site, and is to be multiplied by both coverages. The adsorbate's atoms vibrate harmonically on a rigid slab, with imaginary modes and those under 50 cm⁻¹ raised to that, which understates the entropy of what is loosely bound.", "°C": [200, 300, 400], "forward": {"rev-vdW-DF2_zero_point_change_to_the_top_eV": -0.06, "rev-vdW-DF2_prefactor_over_the_top_at_300_°C_per_s": "4.8e+13", "log10_rate_constant_per_s": {"rev-vdW-DF2": [-6.9, -3.2, -0.6], "r²SCAN+rVV10": [-9.6, -5.4, -2.5], "optB88-vdW": [-6.6, -3.0, -0.4], "RPBE": [-6.8, -3.2, -0.6], "range": [3.0, 2.4, 2.1], "range_without_RPBE": [3.0, 2.4, 2.1]}}, "backward": {"rev-vdW-DF2_zero_point_change_to_the_top_eV": -0.03, "rev-vdW-DF2_prefactor_over_the_top_at_300_°C_per_s": "1.3e+13", "log10_rate_constant_per_s": {"rev-vdW-DF2": [8.5, 9.3, 9.9], "r²SCAN+rVV10": [7.5, 8.6, 9.3], "optB88-vdW": [8.0, 8.9, 9.6], "RPBE": [8.1, 9.0, 9.7], "range": [1.0, 0.7, 0.6], "range_without_RPBE": [1.0, 0.7, 0.6]}}}, "in_rev-vdW-DF2": {"apart": {"SiI*": "Si to 2 Nb and 2 Si", "H*": "H to 1 Nb and 1 Si", "HI*": "I to 1 Nb", "Si*": "Si to 1 Nb and 3 Si"}, "along_the_path": {"before": {"eV_against_the_top_on_the_structures_mesh": -1.63, "parting_Si1–I2_Å": 2.47, "forming_I2–H3_Å": 3.6, "bonded": "Si to 2 Nb and 3 Si; H to 1 Si"}, "top": {"eV_against_the_top_on_the_structures_mesh": 0.0, "parting_Si1–I2_Å": 3.57, "forming_I2–H3_Å": 1.66, "bonded": "Si to 2 Nb and 1 Si"}, "after": {"eV_against_the_top_on_the_structures_mesh": -0.07, "parting_Si1–I2_Å": 3.76, "forming_I2–H3_Å": 1.74, "bonded": "Si to 2 Nb and 1 Si"}}, "at_the_top": {"bonds_to_the_slab_Å": {"Si1–Si(s)": [2.38], "Si1–Nb(s)": [2.57, 2.6]}, "own_bonds_Å": {"I2–H3": 1.66}, "bader_charge_e": -0.18, "bader_charges_e": {"Si1": -0.17, "I2": 0.04, "H3": -0.05}, "work_function_eV": {"clean": 4.98, "with_it": 4.9}, "d_band_centre_of_the_bonded_atoms_when_clean_eV": 0.6, "largest_move_of_a_slab_atom_Å": 0.13, "wavenumbers_cm-1": "257i 10 16 37 150 229 263 295 1888", "structure_Å": "Si1 0.00 0.00 0.58; I2 -0.84 2.30 3.18; H3 -1.66 2.65 1.78; Nb(s) -1.49 0.31 -1.52; Nb(s) 1.63 -0.90 -1.20; Si(s) -0.78 -2.07 -0.29"}}, "doubts": ["Some of these results are doubtful; see the notes after them."], "notes_on_the_results": {"doubts": ["SiI* has a pose 0.26 eV lower in rev-vdW-DF2 that counts as broken, though its Si–I distance is only 3.29 Å, so its energy depends on where a bond is taken to end."]}, "run_times": ["a search for a fragment's poses with the learned potential PET-MAD (89 atoms): 172 s on 16 vCPUs (Intel Xeon).", "a search for a step's saddles with the learned potential PET-MAD (90 atoms): 1,411 s on 16 vCPUs (AMD EPYC).", "rev-vdW-DF2 search for a saddle and its ends in our DFT code, with the learned potential PET-MAD choosing the steps, 2 runs (90 atoms): 1,517 to 3,001 s each on 16 vCPUs (AMD EPYC, Intel Xeon).", "rev-vdW-DF2 relaxation of a slab in our DFT code (87 atoms): 33 s on 16 vCPUs (AMD EPYC).", "rev-vdW-DF2 single point on a slab in our DFT code, with a search for lower electronic states, 3 runs (87 to 90 atoms): 16 to 641 s each on 16 vCPUs (AMD EPYC, Intel Xeon).", "r²SCAN+rVV10 single point on a slab in our DFT code, with a search for lower electronic states, 2 runs (87 to 90 atoms): 89 to 113 s each on 16 vCPUs (AMD EPYC).", "optB88-vdW single point on a slab in our DFT code, with a search for lower electronic states, 2 runs (87 to 90 atoms): 48 to 89 s each on 16 vCPUs (AMD EPYC, Intel Xeon).", "RPBE single point on a slab in our DFT code, with a search for lower electronic states, 2 runs (87 to 90 atoms): 24 to 27 s each on 16 vCPUs (AMD EPYC).", "searches for saddles and their ends with a learned potential, and not DFT (90 atoms): 36 s on one shared H100.", "rev-vdW-DF2 force constants of an adsorbate by finite differences in our DFT code (90 atoms): 266 s on 16 vCPUs (AMD EPYC)."]}